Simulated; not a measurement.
{"formula": "Cs4NpPu3Se8", "space_group": "R-3m", "property": "effective masses", "method": {"name": "r²SCAN+rVV10 without spin–orbit coupling or phonons, as the bare bands' conductivity masses, averaged over each edge's carriers at 300 K", "program": "The DFT code and BoltzTraP2 26.3.1"}, "notes": ["A carrier's mass is the harmonic mean over directions.", "The distance to the next band is the least at one k-point, among the states within 0.1 eV of the edge.", "Spin–orbit coupling splits a degenerate valence top, and can make the holes' density-of-states mass lighter.", "The moments are held in their order, which a real crystal may have lost at 300 K. Another order, even of nearly the same energy, can halve or double a heavy mass.", "Values are capped at 50 mₑ. A heavier mass is only rough, and the interpolation's noise can make it far too light.", "The calculated cell is nearly 8 copies of a smaller one. That folds the bands, so the next band can be the same one, brought from another wavevector.", "In reality an actinide's 5f bands are much changed by spin–orbit coupling and by correlation, which are left out, so the figures for any edge that is made of them are only a rough guide.", "The remaining notes are on the crystal's structure and ground state.", "A partly filled 5f shell has several states in r²SCAN, and a calculation can end in one that is up to 0.1 eV per atom above the lowest, with another gap and another ranking of the magnetic orders.", "The ground state's moments on neptunium and plutonium are the spins alone, without the orbital moments that spin–orbit coupling brings. The real moments on neptunium and plutonium, and their order, may be quite different, or they may vanish.", "r²SCAN puts the filled 5f levels of neptunium and plutonium too high and the empty ones too low, so the real gap may be much wider than r²SCAN's.", "r²SCAN+rVV10 can choose the wrong magnetic order, or give one to a crystal that really has none."], "caution": "Some of these results are doubtful; see the notes after them.", "structure": {"cell": {"a": 8.671, "c": 24.871}, "sites": [["Cs", "3a", 0, 0, 0], ["Cs", "9e", 0.5, 0, 0], ["Np", "3b", 0, 0, 0.5], ["Pu", "9d", 0.5, 0, 0.5], ["Se", "6c", 0, 0, 0.2291], ["Se", "18h", 0.1662, 0.8338, 0.563]], "relaxed_in": "r²SCAN+rVV10", "starting_structure": "a calculated one from the Alexandria database"}, "values": {"electron_mass_mₑ": 13, "electron_masses_by_direction_mₑ": {"in the ab plane": 8.9, "along c": "over 50"}, "electron_density_of_states_mass_mₑ": 12, "effective_density_of_conduction_states_at_300_K_per_cm3": 1e+21, "distance_to_the_next_conduction_band_of_its_spin_eV": 0.0, "hole_mass_mₑ": 6.8, "hole_masses_by_direction_mₑ": {"in the ab plane": 4.6, "along c": "over 50"}, "hole_density_of_states_mass_mₑ": 6.6, "effective_density_of_valence_states_at_300_K_per_cm3": 4.2e+20, "distance_to_the_next_valence_band_of_its_spin_eV": 0.0}, "ground_state": {"method": "r²SCAN+rVV10", "program": "dft", "energy_above_hull_meV_per_atom": 11, "magnetic_order": "antiferromagnetic", "kind_of_order_is_decided_in_this_method": false}, "notes_on_the_results": {"notes": ["Electrons: 8.94 mₑ in the ab plane and 2800 along c, with a harmonic mean of 13.4. Their density-of-states mass, with all bands and valleys, is 11.7 mₑ. At the edge's own wavevector, the next band of its spin lies 0.06 eV higher. Among the states within 0.1 eV of the edge, that vertical distance falls to zero.", "Holes: 4.56 mₑ in the ab plane and 9700 along c, with a harmonic mean of 6.84. Their density-of-states mass, with all bands and valleys, is 6.56 mₑ. Two bands of one spin meet at the edge, to within 5 meV.", "The gap of these bands, 0.66 eV, is well under HSE06's, 1.83, so their edges may be other states than the real ones, or have other shapes."], "on_the_method": {"known_error": "We have no test on magnets or on bands as narrow as its electrons' and holes', whose masses depend strongly on the functional, and whose real carriers often hop as small polarons."}}, "run_times": {"this_property": ["r²SCAN+rVV10 single point with band energies, 8 runs (32 atoms, 49 k-points, spin-polarised): from 4.7 min (bands at 10 k-points) to 21 min (bands at 76 k-points) on 16 vCPUs (Intel Xeon), summing to 86 min.", "BoltzTraP2, band interpolation and Boltzmann transport (32 atoms, 38 bands, 155 irreducible k-points): 7 s on 4 vCPUs (Intel Xeon).", "Together these used 23 vCPU-hours."]}}